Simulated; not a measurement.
{"formula": "MgMoRu2", "space_group": "Fm-3m", "property": "relaxed structure and formation energy", "method": {"name": "r²SCAN", "program": "dft", "known_error": "On alloys and other crystals with few anions or none in our tests, it missed measured formation enthalpies by 0.05 eV per atom and volumes by 1.5% on average. Its competing phases and elements may have used any of our builds. Put on one zero, their energies agreed within 0.13 meV per atom in nine of ten, but about one magnetic run in fifty ended in another state."}, "notes": ["A learned potential took the relaxation's first steps, and DFT finished it. No distortion of lower symmetry was looked for, except any that an order of spins or orbitals brings, so the crystal may be unstable against one.", "The hull is built from a list of measured and predicted phases of these elements, in the same method. Most of those were relaxed by a learned potential and then loosely by DFT, which in a few left the potential's cell as it was.", "In our tests the cohesive energies of 22 transition metals missed by 0.4 eV per atom on average, and a compound carries its elements' errors in proportion.", "The states at the Fermi level are averaged over about 0.1 eV.", "The formation energy is relative to hcp Mg, bcc Mo and hcp Ru.", "Our list of phases has no other structure of this formula, so none was compared."], "structure": {"cell": {"a": 6.143}, "sites": [["Mg", "4a", 0, 0, 0], ["Mo", "4b", 0.5, 0.5, 0.5], ["Ru", "8c", 0.25, 0.25, 0.25]], "relaxed_in": "r²SCAN", "before_relaxation": {"source": "a calculated one from the Alexandria database", "space_group": "Fm-3m", "cell": {"a": 6.189}, "sites": [["Mg", "4a", 0, 0, 0], ["Mo", "4b", 0.5, 0.5, 0.5], ["Ru", "8c", 0.25, 0.25, 0.25]]}}, "values": {"formation_energy_eV_per_atom": -0.103, "energy_above_hull_meV_per_atom": 0, "cohesive_energy_eV_per_atom": 5.09, "band_gap_eV": 0.0, "states_at_fermi_level_per_eV_per_atom": 0.16, "unenhanced_sommerfeld_coefficient_mJ_per_K2_per_mol_of_atoms": 0.37, "density_g_per_cm3": 9.24, "volume_Å3_per_atom": 14.49, "magnetic_order": "none", "dimensions_of_bonding": 3, "is_polar": false, "nearest_neighbours_Å": {"Mg–Ru": 2.66, "Mo–Ru": 2.66}, "neighbours": {"Mg": "8 Ru at 2.66 Å and 6 Mo at 3.07 Å", "Mo": "8 Ru at 2.66 Å and 6 Mg at 3.07 Å", "Ru": "4 Mo at 2.66 Å, 4 Mg at 2.66 Å and 6 Ru at 3.07 Å"}, "lowest_mixture_of_other_formulas": [{"formula": "MoRu3", "space_group": "P6_3/mmc", "share_of_atoms": 0.444, "formation_energy_eV_per_atom": -0.05, "structure_is_from": "the Materials Project"}, {"formula": "Mg3Ru2", "space_group": "P4_132", "share_of_atoms": 0.417, "formation_energy_eV_per_atom": -0.138, "structure_is_from": "the Materials Project"}, {"formula": "Mo", "share_of_atoms": 0.139}], "energy_above_that_mixture_meV_per_atom": -23}, "notes_on_the_results": {"notes": ["The relaxed crystal is itself among the listed phases, one built by analogy with a form of MgWRu₂.", "No lower state came from starting with parallel spins.", "Its electrons could fill whole bands, but these overlap the next by at least 0.82 eV."]}, "run_times": {"relaxation_and_ground_state": ["The learned potential PET-MAD, first guess at the structure, which DFT may not use (4 atoms): 14 s on 4 vCPUs (Intel Xeon).", "r²SCAN single point, 4 runs (4 atoms): from 4 s (8×8×8 k-mesh, light settings) to 7 s (6×6×6 k-mesh, spin-polarised) on 4 vCPUs (AMD EPYC), summing to 21 s.", "r²SCAN relaxation, 2 runs (4 atoms, 4 steps): 7 s (9×9×9 k-mesh) and 11 s (15×15×15 k-mesh) on 4 vCPUs (AMD EPYC).", "r²SCAN single point with band energies (4 atoms, 9×9×9 k-mesh, bands at 132 k-points): 7 s on 4 vCPUs (AMD EPYC).", "Together these used 4.0 vCPU-minutes."]}}